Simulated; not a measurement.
{"formula": "Ni2MnS6", "space_group": "C2/m", "property": "band gap", "method": {"name": "HSE06, without phonons or spin–orbit coupling", "program": "dft", "known_error": "In our tests on 44 magnetic insulators of 3d metals, HSE06 missed the measured gap, mostly an edge of absorption, by 0.7 eV on average, and was usually too wide."}, "notes": ["Whether the gap is direct is judged in the zone of the magnetic cell, which is 4 times as large as the crystal's primitive cell and folds its bands.", "HSE06 can hold up moments and open a false gap in a compound that is really a metal, as many with one d electron or a mixed valence are.", "The remaining notes are on the crystal's structure and ground state.", "r²SCAN+rVV10 can choose the wrong magnetic order, or give one to a crystal that really has none."], "caution": "The crystal's structure or ground state is in some doubt; see the notes after the results.", "structure": {"cell": {"a": 11.296, "b": 3.313, "c": 9.464, "beta": 116.48}, "sites": [["Ni", "4i", 0.333, 0, 0.6661], ["Mn", "2a", 0, 0, 0], ["S", "4i", 0.015, 0, 0.2531], ["S", "4i", 0.3164, 0, 0.4218], ["S", "4i", 0.3387, 0, 0.9098]], "relaxed_in": "r²SCAN+rVV10", "starting_structure": "a calculated one from the Alexandria database"}, "values": {"band_gap_eV": 0.48, "gap_type": "indirect", "least_direct_gap_eV": 0.58}, "ground_state": {"method": "r²SCAN+rVV10", "program": "dft", "energy_above_hull_meV_per_atom": 96, "band_gap_eV": 0.06, "magnetic_order": "antiferromagnetic"}, "notes_on_the_results": {"notes": ["The remaining notes are on the crystal's structure and ground state.", "In its magnetic order, a distortion shifts atoms by up to 0.01 Å, which is averaged out in the structure that is given.", "Calculated moments can open a gap as narrow as this crystal's in one that is really a metal, as r²SCAN's do in TaSe₂, though a real gap may also be wider."]}, "run_times": {"this_property": ["HSE06 single point with band energies, 4 runs (36 atoms, 12 k-points, spin-polarised): from 2.1 min to 2.5 min (both of those: bands at 14 k-points) on 32 vCPUs (AMD EPYC), summing to 9.2 min.", "PBEsol+U single point, 6 runs (36 atoms, 6 k-points, spin-polarised): 16 to 21 s each on 4 vCPUs (AMD EPYC), summing to 2.0 min.", "PBEsol+U search for the lowest filling of the orbitals (36 atoms, 6 k-points, spin-polarised, light settings): 1.9 min on 4 vCPUs (AMD EPYC).", "Together these used 5.2 vCPU-hours."]}}